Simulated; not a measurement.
{"formula": "Sc2Ni2In", "space_group": "P4/mbm", "property": "relaxed structure and formation energy", "method": {"name": "r²SCAN", "program": "dft", "known_error": "On alloys and other crystals with few anions or none in our tests, it missed measured formation enthalpies by 0.05 eV per atom and volumes by 1.5% on average. Its competing phases and elements may have used one too. Put on one zero, their energies agreed within 0.13 meV per atom in nine of ten, but about one magnetic run in fifty ended in another state."}, "notes": ["A learned potential took the relaxation's first steps, and DFT finished it. No distortion of lower symmetry was looked for, except any that an order of spins or orbitals brings, so the crystal may be unstable against one.", "The hull is built from a list of measured and predicted phases of these elements, in the same method. Most of those were relaxed by a learned potential and then loosely by DFT, which in a few left the potential's cell as it was.", "In our tests the cohesive energies of 22 transition metals missed by 0.4 eV per atom on average, and a compound carries its elements' errors in proportion.", "The states at the Fermi level are averaged over about 0.1 eV.", "A real form can lie above another if it is made at high pressure or temperature. DFT can also misrank two forms, as r²SCAN puts rutile above anatase, and hcp Co above bcc."], "structure": {"cell": {"a": 7.143, "c": 3.31}, "sites": [["Sc", "4g", 0.1706, 0.6706, 0], ["Ni", "4h", 0.3773, 0.8773, 0.5], ["In", "2b", 0, 0, 0.5]], "relaxed_in": "r²SCAN", "before_relaxation": {"source": "a calculated one from the Materials Project", "space_group": "P4/mbm", "cell": {"a": 7.136, "c": 3.33}, "sites": [["Sc", "4g", 0.1719, 0.6719, 0], ["Ni", "4h", 0.3784, 0.8784, 0.5], ["In", "2b", 0, 0, 0.5]]}}, "values": {"formation_energy_eV_per_atom": -0.532, "energy_above_hull_meV_per_atom": 14, "cohesive_energy_eV_per_atom": 4.48, "band_gap_eV": 0.0, "states_at_fermi_level_per_eV_per_atom": 0.53, "unenhanced_sommerfeld_coefficient_mJ_per_K2_per_mol_of_atoms": 1.25, "density_g_per_cm3": 6.33, "volume_Å3_per_atom": 16.89, "magnetic_order": "none", "dimensions_of_bonding": 3, "is_polar": false, "nearest_neighbours_Å": {"Ni–Ni": 2.48, "Sc–Ni": 2.66, "Ni–In": 2.83}, "neighbours": {"Sc": "6 Ni (2 at 2.66 and 4 at 2.69 Å), 4 In at 3.12 Å and 2 Sc at 3.31 Å", "Ni": "1 Ni at 2.48 Å, 6 Sc (2 at 2.66 and 4 at 2.69 Å) and 2 In at 2.83 Å", "In": "4 Ni at 2.83 Å, 8 Sc at 3.12 Å and 2 In at 3.31 Å"}, "lowest_mixture_of_other_formulas": [{"formula": "Sc5Ni2In4", "space_group": "Pbam", "share_of_atoms": 0.55, "formation_energy_eV_per_atom": -0.594, "structure_is_from": "the Materials Project"}, {"formula": "ScNi2", "space_group": "Fd-3m", "share_of_atoms": 0.45, "formation_energy_eV_per_atom": -0.488, "structure_is_from": "the Materials Project"}], "energy_above_that_mixture_meV_per_atom": 14}, "notes_on_the_results": {"notes": ["The formation energy is relative to hcp Sc (ferromagnetic in r²SCAN, unlike the real metal; the moments lower it by about 40 meV per atom), ferromagnetic fcc Ni and tetragonal In.", "Another structure of this formula, one built by analogy with a form of Lu₂Ni₂In, in space group Cmmm, lies 9 meV per atom below the crystal. That structure has a formation energy of −0.541 eV per atom and 17.3 Å³ per atom, and is listed with 5 atoms in its primitive cell. On its own mesh of k-points, that structure's gap is zero in r²SCAN.", "The relaxed crystal is itself among the listed phases, one from the Materials Project, and the Materials Project or the COD lists a sample in its space group.", "No lower state came from starting with parallel or opposed spins."]}, "run_times": {"relaxation_and_ground_state": ["r²SCAN single point, 10 runs: from 9 s (10 atoms, 72 k-points, spin-polarised) to 40 s (10 atoms, 192 k-points, spin-polarised, light settings) on 4 vCPUs, summing to 3.3 min.", "r²SCAN single point (20 atoms, 96 k-points, spin-polarised, light settings): 10 s on 16 vCPUs (AMD EPYC).", "r²SCAN relaxation, 2 runs (10 atoms): 20 s (500 k-points, 5 steps) and 29 s (216 k-points, 4 steps) on 4 vCPUs.", "r²SCAN single point with band energies (10 atoms, 252 k-points, bands at 148 k-points): 9 s on 16 vCPUs (Intel Xeon 6975P-C).", "Together these used 22 vCPU-minutes."]}}